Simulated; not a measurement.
{"formula": "InMoOF2", "space_group": "P4/mmm", "property": "magnetic ground state among collinear orders", "method": {"name": "r²SCAN+U (U = 2.7 eV on Mo)", "program": "dft", "known_error": "On oxides and halides with a U in our tests, it told rightly whether a magnet has a net moment or is an antiferromagnet in 158 of 184, missed measured ordered moments by 0.3 μB on average, and gave an order to 10 of 11 that really have none. Its competing phases and elements may have used one too. Put on one zero, their energies agreed within 0.13 meV per atom in nine of ten, but about one magnetic run in fifty ended in another state."}, "notes": ["The moments are spins alone, and a site's is that within a sphere whose radius is about 0.4 of its atom's shortest bond. That holds only a third to three quarters of a 4d or 5d ion's spin.", "The gap in r²SCAN+U may be too narrow, but a U on Mo or W can also open a gap in a crystal that is really a metal."], "caution": "Some of these results are doubtful; see the notes after them.", "structure": {"cell": {"a": 4.263, "c": 4.103}, "sites": [["In", "1a", 0, 0, 0], ["Mo", "1d", 0.5, 0.5, 0.5], ["O", "1c", 0.5, 0.5, 0], ["F", "2e", 0, 0.5, 0.5]], "relaxed_in": "r²SCAN+U (U = 2.7 eV on Mo)", "starting_structure": "a calculated one from the Alexandria database"}, "values": {"magnetic_order": "antiferromagnetic", "kind_of_order_is_decided_in_this_method": true, "net_moment_μB_per_formula_unit": 0.0, "site_moments_μB": {"Mo": [1.64, -1.64]}, "list_of_orders": [{"order": "the ground state's order (spins opposed in all of the Mo–Mo pairs at 4.16 Å, all at 4.25 Å and none at 6.01 Å)", "energy_meV_per_magnetic_atom": -170}, {"order": "spins opposed in all of the Mo–Mo pairs at 4.16 Å, 3/4 at 4.25 Å and half at 6.01 Å", "energy_meV_per_magnetic_atom": -163}, {"order": "spins opposed in all of the Mo–Mo pairs at 4.16 Å, half at 4.25 Å and half at 6.01 Å", "energy_meV_per_magnetic_atom": -155}, {"order": "spins opposed in all of the Mo–Mo pairs at 4.16 Å, half at 4.25 Å and all at 6.01 Å", "energy_meV_per_magnetic_atom": -155}, {"order": "parallel spins", "energy_meV_per_magnetic_atom": 0}]}, "ground_state": {"method": "r²SCAN+U", "program": "dft", "energy_above_hull_meV_per_atom": 251}, "notes_on_the_results": {"notes": ["By their coarse meshes of k-points, the list's energies can be several meV off.", "The lowest calculated mixture of competing phases rests on the fitted energy of Mo, with which that metal's compounds are usually off by 0.1 eV for each of its atoms, and seldom by over 0.3. Alloys and other metal-rich compounds of Mo are left out in r²SCAN+U, and one of them might lower the mixture.", "Spins are opposed in all of the Mo–Mo pairs at 4.10 Å and in all at 4.26 Å. The spins form alternating (111) layers, 2.4 Å apart. The pairs that O or F bridges at over 140° are Mo–O–Mo at 4.10 Å (180°), all opposed; and Mo–F–Mo at 4.26 Å (180°), all opposed.", "This is the lowest state found from nine collinear starts. The list's distances and energies, per Mo, are from rougher runs with fewer k-points, on the structure relaxed from parallel spins. With the two compared states relaxed and with the full k-points, this state lies 181 meV per Mo below parallel spins. The list leaves out further states, from −140 up."]}}